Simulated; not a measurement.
{"formula": "RbMgRuBr6", "space_group": "P312", "property": "magnetic ground state among collinear orders", "method": {"name": "r²SCAN+rVV10", "program": "dft", "known_error": "On insulators without a U in our tests, it told rightly whether a magnet has a net moment or is an antiferromagnet in 124 of 135, missed measured ordered moments by 0.4 μB on average, and gave an order to 9 of 22 that really have none. Its competing phases and elements may have used any of our builds. Put on one zero, their energies agreed within 0.13 meV per atom in nine of ten, but about one magnetic run in fifty ended in another state."}, "notes": ["The moments are spins alone, and a site's is that within a sphere whose radius is about 0.4 of its atom's shortest bond. That holds only a third to three quarters of a 4d or 5d ion's spin.", "Without a U, the gap in r²SCAN+rVV10 of a compound with moments on an open d shell can be several times too narrow."], "caution": "Some of these results are doubtful; see the notes after them.", "values": {"magnetic_order": "ferromagnetic", "kind_of_order_is_decided_in_this_method": false, "net_moment_μB_per_formula_unit": 1.0, "magnetisation_T": 0.04, "site_moments_μB": {"Ru": 0.77}, "list_of_orders_from_another_structure_or_filling": [{"order": "spins opposed in 2/3 of the Ru–Ru pairs at 6.64 Å and none at 7.65 Å", "energy_meV_per_magnetic_atom": -127}, {"order": "spins opposed in 2/3 of the Ru–Ru pairs at 6.64 Å and all at 7.65 Å", "energy_meV_per_magnetic_atom": -122}, {"order": "parallel spins", "energy_meV_per_magnetic_atom": 0}, {"order": "spins opposed in none of the Ru–Ru pairs at 6.64 Å and all at 7.65 Å", "energy_meV_per_magnetic_atom": 0.8}]}, "structure": {"cell": {"a": 6.657, "c": 7.618}, "sites": [["Rb", "1a", 0, 0, 0], ["Mg", "1d", "1/3", "2/3", 0.5], ["Ru", "1f", "2/3", "1/3", 0.5], ["Br", "6l", 0.3731, 0.0152, 0.3063]], "relaxed_in": "r²SCAN+rVV10", "starting_structure": "a calculated one from the Alexandria database"}, "ground_state": {"method": "r²SCAN+rVV10", "program": "dft", "energy_above_hull_meV_per_atom": 57}, "notes_on_the_results": {"notes": ["By their coarse meshes of k-points, the list's energies can be several meV off.", "The magnetic order is undecided, since the lowest states are too close to rank with confidence. One of them has opposed spins and no net moment, and the values are for another.", "No state is clearly lower than this one, of those found from seven collinear starts. The list's distances and energies, per Ru, are from rougher runs with fewer k-points, on the structure to which parallel spins first relaxed. With the two compared states relaxed and with the full k-points, the best other state lies 0.3 meV per Ru lower. That is so slight that parallel spins are shown by convention. The list leaves out the state without moments, which lies at +178. In the list, the states at 0 and +0.8 are metals.", "Parallel spins gain 134 meV per Ru on leaving the crystal's symmetry, under which the electrons share a degenerate level's orbitals equally. That comes from filling some of those orbitals rather than others, together with the distortion, and mostly from the filling if the atoms hardly move.", "A distortion to a lower symmetry strains the crystal by up to 0.3% and shifts atoms by up to 0.02 Å, which is averaged out in the structure that is given. Before that averaging, Ru has 6 Br (2 at 2.50 and 4 at 2.53 Å).", "The list is from before parallel spins gained 134 meV per Ru, so its differences hold much of that gain, and aren't couplings of the spins.", "The ground state leaves out spin–orbit coupling, which is strong on Ru, and can change or remove the moments, and with them the order and any gap."]}}